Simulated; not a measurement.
{"formula": "Co3Mn3Nb2O16", "space_group": "P1", "property": "band gap and magnetic moments under pressure", "method": {"name": "r²SCAN+U (U = 2.3 eV on Co and 1.7 eV on Mn), from cells of slightly less and more volume with the shape and atoms relaxed, at 0 K", "program": "dft", "known_error": "In our tests of r²SCAN on nine mostly stiff crystals without moments, the gap's dE/d ln V was on average 1.0 eV from the measured one and its dE/dP 7 meV per GPa, though a soft crystal's error per GPa can be many times that, and those tests say nothing of a magnet's slopes."}, "notes": ["The remaining notes are on the crystal's structure and ground state.", "In our tests on oxides, the gap in r²SCAN with a U missed measured ones by 0.5 eV on average, and was about as often too wide as too narrow.", "r²SCAN+U can choose the wrong magnetic order, or give one to a crystal that really has none.", "With a U, an order of the d orbitals can distort a crystal far more than it really does."], "caution": "Some of these results are doubtful; see the notes after them.", "values": {"gap_slope_with_pressure_meV_per_GPa": null, "gap_slope_with_log_volume_eV": null, "least_direct_gap_slope_with_log_volume_eV": null, "log_moment_slope_with_log_volume": 1.43, "hydrostatic_bulk_modulus_GPa": 137}, "structure": {"cell": {"a": 5.658, "b": 5.675, "c": 9.158, "alpha": 89.05, "beta": 89.3, "gamma": 60.11}, "sites": [["Co", "1a", 0, 0, 0], ["Co", "1a", 0.1606, 0.668, 0.4981], ["Co", "1a", 0.6552, 0.1737, 0.4995], ["Mn", "1a", 0, 0.4955, 0.9966], ["Mn", "1a", 0.4936, 0, 0.9957], ["Mn", "1a", 0.6556, 0.6681, 0.4964], ["Nb", "1a", 0.1541, 0.1592, 0.715], ["Nb", "1a", 0.4972, 0.4863, 0.2168], ["O", "1a", 0.1615, 0.6651, 0.1125], ["O", "1a", 0.1654, 0.1656, 0.1037], ["O", "1a", 0.314, 0.3162, 0.8792], ["O", "1a", 0.3152, 0.8708, 0.8795], ["O", "1a", 0.3384, 0.3599, 0.3827], ["O", "1a", 0.3399, 0.8027, 0.3809], ["O", "1a", 0.4847, 0.5042, 0.6019], ["O", "1a", 0.4929, 0.9994, 0.6123], ["O", "1a", 0.6633, 0.6675, 0.1131], ["O", "1a", 0.665, 0.1574, 0.1136], ["O", "1a", 0.7882, 0.3608, 0.3797], ["O", "1a", 0.8284, 0.838, 0.4001], ["O", "1a", 0.8318, 0.8336, 0.8982], ["O", "1a", 0.8669, 0.3193, 0.8805], ["O", "1a", 0.9883, 0.9972, 0.6116], ["O", "1a", 0.9888, 0.5055, 0.6119]], "relaxed_in": "r²SCAN+U (U = 2.3 eV on Co and 1.7 eV on Mn)", "starting_structure": "a calculated one from the Materials Project"}, "ground_state": {"method": "r²SCAN+U", "program": "dft", "energy_above_hull_meV_per_atom": 95, "band_gap_eV": 1.49, "magnetic_order": "ferromagnetic", "kind_of_order_is_decided_in_this_method": false}, "notes_on_the_results": {"notes": ["With 2% less and more volume (steps of 0.02 in ln V), and the shape and atoms relaxed, in the same magnetic order, the pressure changes by +2.87 and −2.61 GPa, which is a bulk modulus of 137 GPa. Each 1% of volume changes a by 0.30%, b by 0.29% and c by 0.41%, and the angles too.", "The r²SCAN+U gap changes by +28 meV when squeezed and by −74 meV when stretched. Those make no single slope. The squeezed side alone gives a dE/d ln V of −1.41 eV and the stretched side −3.68, and neither counts as a result.", "The least direct gap changes by +47 meV when squeezed and by −70 meV when stretched. Those make no single slope. The squeezed side alone gives a dE/d ln V of −2.36 eV and the stretched side −3.49, and neither counts as a result.", "The integral of the spin density's size, which is 0.52 μB per atom, changes by −2.90% when squeezed and by +2.80% when stretched, so d ln m/d ln V is 1.43. The net moment doesn't change.", "The remaining notes are on the crystal's structure and ground state.", "The crystal's relaxation began in space group Cm with 24 atoms in the primitive cell, and didn't keep that symmetry.", "The magnetic order is undecided, since the lowest states are too close to rank with confidence."]}, "run_times": {"this_property": ["r²SCAN+U relaxation in a fixed cell, 9 runs (24 atoms, 168 k-points, spin-polarised): from 2.4 min (2 steps) to 7.8 min (7 steps) on 16 vCPUs, summing to 47 min.", "r²SCAN+U single point with band energies, 3 runs (24 atoms, 168 k-points, bands at 98 k-points, spin-polarised): 78 s to 1.8 min each on 16 vCPUs (AMD EPYC), summing to 5.0 min.", "Together these used 14 vCPU-hours."]}}